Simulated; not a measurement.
{"formula": "C12H9N3O2S", "space_group": "P-1", "property": "band gap", "method": {"name": "HSE06, without phonons or spin–orbit coupling, but for the values that name the coupling", "program": "dft", "known_error": ""}, "notes": ["Coordinates of k are in the reciprocal axes of the conventional cell."], "structure": {"cell": {"a": 7.171, "b": 8.732, "c": 9.579, "alpha": 81.41, "beta": 70.75, "gamma": 67.93}, "sites": [["C", "2i", 0.0035, 0.2032, 0.4983], ["C", "2i", 0.0328, 0.7059, 0.6267], ["C", "2i", 0.0986, 0.7267, 0.3616], ["C", "2i", 0.1559, 0.6943, 0.9679], ["C", "2i", 0.1763, 0.54, 0.6177], ["C", "2i", 0.2365, 0.5664, 0.3487], ["C", "2i", 0.279, 0.471, 0.4746], ["C", "2i", 0.2974, 0.8889, 0.891], ["C", "2i", 0.3072, 0.7451, 0.9825], ["C", "2i", 0.3433, 0.3007, 0.7286], ["C", "2i", 0.4189, 0.3057, 0.4659], ["C", "2i", 0.4502, 0.2198, 0.593], ["H", "2i", 0.0648, 0.8018, 0.2662], ["H", "2i", 0.1135, 0.0773, 0.4887], ["H", "2i", 0.1041, 0.5919, 0.0156], ["H", "2i", 0.3142, 0.5088, 0.2418], ["H", "2i", 0.3688, 0.2362, 0.8305], ["H", "2i", 0.3923, 0.9653, 0.8722], ["H", "2i", 0.4112, 0.6885, 0.0496], ["H", "2i", 0.4443, 0.9072, 0.4081], ["H", "2i", 0.4995, 0.2493, 0.3587], ["O", "2i", 0.2107, 0.3107, 0.1008], ["O", "2i", 0.24, 0.036, 0.2261], ["N", "2i", 0.0648, 0.8068, 0.8723], ["N", "2i", 0.1525, 0.9263, 0.8222], ["N", "2i", 0.2108, 0.4545, 0.7422], ["S", "2i", 0.1145, 0.2034, 0.2008]], "relaxed_in": "r²SCAN+rVV10", "starting_structure": "a measured one from the Crystallography Open Database"}, "values": {"band_gap_eV": 3.85, "gap_type": "indirect", "valence_top_at": "zone-boundary point k = (0.5, 0.5, 0.5)", "conduction_bottom_at": "Γ", "least_direct_gap_eV": 3.93, "least_direct_gap_at": "zone-boundary point k = (0, 0, 0.5)", "band_gap_with_spin_orbit_eV": 3.85}, "ground_state": {"method": "r²SCAN+rVV10", "program": "dft", "energy_above_hull_meV_per_atom": 300, "band_gap_eV": 3.16, "magnetic_order": "none"}, "notes_on_the_results": {"notes": ["Spin–orbit coupling doesn't change the gap in r²SCAN on this structure, and so is taken not to change HSE06's."]}, "run_times": {"this_property": ["HSE06 single point with band energies (54 atoms, 12 k-points, bands at 7 k-points): 51 s on 16 vCPUs (Intel Xeon).", "r²SCAN single point, 2 runs (54 atoms): 10 s (18 k-points) and 28 s (90 k-points) on 16 vCPUs (Intel Xeon).", "r²SCAN single point with band energies, 2 runs (54 atoms, 18 k-points): 17 s (bands at 37 k-points) and 26 s (bands at 93 k-points) on 16 vCPUs (Intel Xeon).", "r²SCAN+SOC single point with band energies (54 atoms, 18 k-points, with a search for the band edges over many further k-points): 37 s on 16 vCPUs (Intel Xeon).", "Together these used 45 vCPU-minutes.", "Of these, the runs added for a study of the band edges with spin–orbit coupling (methods run: r²SCAN, r²SCAN+SOC) used 31 vCPU-minutes.", "A calculation may also rest on runs that weren't added for it."]}}